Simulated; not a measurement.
{"material": "amorphous Fe₆₉B₂₆W₅", "nominal_atomic_percent": {"B": 26.0, "Fe": 69.0, "W": 5.0}, "how_its_cells_were_made": "The learned potential PET-OMat-S 1.0 cooled 4 melts of about 100 atoms (starting temperature 2400 to 2700 K) at 66 to 74 K/ps, with its pressure corrected to DFT's, to 45% of their starting temperature, and then to 300 K in a few ps. VASP, in r²SCAN at one k-point, with collinear spin from a ferromagnetic start, then relaxed each glass's atoms and volume at 0 K. So fast a quench leaves more disorder than a real glass has, and the composition may really crystallise or unmix.", "cell": "Number 4 of 4. One cell's values scatter about the glass's.", "atoms_in_the_cell": {"B": 26, "Fe": 69, "W": 5}, "structure": {"method": "A learned potential's quench, relaxed in r²SCAN by VASP.", "cubic_cell_side_angstrom": 10.083, "positions_angstrom": {"B": [[1.12, 1.96, 8.21], [6.48, 2.08, 6.83], [6.25, 5.42, 5.93], [1.9, 4.92, 3.41], [8.29, 1.63, 6.6], [1.68, 4.61, 6.52], [2.75, 8.48, 8.2], [1.54, 3.51, 0.58], [5.78, 4.45, 4.5], [7.51, 4.18, 9.85], [3.74, 7.87, 4.01], [7.76, 2.09, 3.42], [1.33, 9.92, 2.64], [5.5, 8.68, 6.59], [8.68, 8.94, 9.32], [1.29, 1.53, 3.63], [1.33, 0.72, 9.45], [8.42, 0.42, 3.79], [3.76, 8.23, 1.37], [8.21, 7.11, 2.59], [4.33, 5.5, 0.86], [6.14, 1.5, 0.99], [7.17, 6.39, 7.85], [8.3, 10.03, 2.06], [0.53, 6.15, 9.09], [4.82, 0.91, 4.13]], "Fe": [[8.69, 5.36, 8.74], [7.66, 8.46, 1.12], [5.28, 1.05, 9.21], [4.03, 4.8, 6.35], [5.56, 3.42, 0.25], [9.75, 4.5, 0.6], [3.91, 4.66, 9.02], [7.82, 2.51, 8.56], [7.03, 7.56, 6.06], [10.08, 4.72, 4.86], [7.52, 8.6, 3.87], [1.87, 3.26, 4.89], [2.64, 0.4, 7.74], [5.03, 6.46, 4.65], [8.6, 3.98, 3.07], [0.82, 1.21, 6.25], [7.68, 5.54, 1.38], [5.15, 6.66, 7.48], [5.28, 9.05, 4.6], [0.9, 8.31, 9.06], [5.62, 5.0, 2.41], [9.67, 0.43, 8.15], [6.44, 4.33, 7.77], [2.87, 2.36, 9.5], [6.75, 7.96, 9.09], [3.81, 4.44, 3.87], [6.33, 0.25, 2.65], [0.86, 3.4, 2.56], [7.45, 5.84, 4.07], [2.82, 0.41, 5.03], [3.58, 9.62, 2.78], [8.72, 9.69, 5.85], [1.83, 1.41, 1.4], [4.73, 2.74, 7.85], [4.22, 1.44, 1.35], [5.39, 9.38, 0.64], [9.67, 8.64, 2.68], [7.8, 2.72, 1.25], [3.36, 3.79, 1.55], [4.66, 9.03, 8.34], [9.6, 1.41, 2.38], [10.05, 9.8, 0.64], [3.27, 2.13, 3.36], [1.73, 8.19, 3.9], [6.07, 5.8, 9.74], [8.87, 7.82, 7.62], [7.42, 3.44, 5.37], [9.77, 3.31, 7.01], [6.83, 1.01, 5.0], [4.81, 2.67, 5.33], [10.0, 2.26, 9.93], [1.68, 8.11, 1.45], [9.44, 2.16, 4.7], [3.52, 8.2, 6.14], [9.44, 7.11, 0.42], [3.16, 6.45, 2.55], [2.95, 9.69, 0.04], [2.59, 2.8, 7.01], [0.33, 9.97, 4.4], [1.93, 5.65, 0.55], [9.46, 7.32, 4.92], [1.19, 4.15, 8.66], [7.73, 0.56, 0.08], [5.82, 2.7, 3.02], [4.01, 7.25, 9.77], [2.2, 6.19, 5.1], [0.28, 6.05, 6.97], [4.8, 0.6, 6.48], [8.28, 5.47, 6.36]], "W": [[1.09, 8.59, 6.45], [7.09, 10.06, 7.66], [5.66, 7.49, 2.32], [0.22, 6.13, 2.71], [2.47, 6.36, 7.86]]}}, "density": {"method": "The volume that VASP's r²SCAN gave after the learned potential's quench.", "known_error": "Against 31 measured amorphous metals it was 3% high on average, and its root-mean-square error in a change was 9%.", "g_per_cm3": 8.19}}